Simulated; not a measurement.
{"formula": "Cr2AlB2", "space_group": "Cmmm", "property": "vacancy", "of": {"defect": "Al vacancy", "charge": 0}, "method": {"name": "r²SCAN supercell, relaxed in a fixed cell", "program": "dft", "known_error": "In 25 pure metals the vacancy's energy was 0.3 eV from the measured one on average and up to 1.1 eV off; no alloy or metallic compound was checked, and of magnetic compounds only two oxides, whose O vacancies were 0.3 and 0.9 eV too high."}, "notes": ["The remaining notes are on the crystal's structure and ground state.", "r²SCAN can give a metal moments that are too large, or that the real one lacks, and can choose the wrong order."], "values": {"formation_energy_with_its_atom_put_in_its_element_eV": null, "element_as": null, "change_of_net_moment_muB": null}, "structure": {"cell": {"a": 2.917, "b": 10.998, "c": 2.928}, "sites": [["Cr", "4i", 0, 0.1478, 0], ["Al", "2c", 0.5, 0, 0.5], ["B", "4j", 0, 0.2945, 0.5]], "relaxed_in": "r²SCAN", "starting_structure": "a calculated one from the Materials Project"}, "ground_state": {"method": "r²SCAN", "program": "dft", "energy_above_hull_meV_per_atom": 0, "magnetic_order": "antiferromagnetic"}, "notes_on_the_results": {"notes": ["Its energy isn't settled. The crystal itself has a lower form, into which the defect lets it relax. With the atom put back, the supercell of 90 atoms relaxes to 6 meV per atom under the crystal, or 0.51 eV in all. There Al has moved furthest, by 0.04 Å, and to within 0.1 Å the space group is Cmmm. In a metal, so small a gain may come from the sampling of k-points. It seems to shift the Fermi level of so small a supercell, which can make its energy far too high. It changes the moments of atoms over 5.1 Å away by up to 0.6 μB, so the supercell has left the crystal's magnetic state. In a supercell of 90 atoms that repeats every 9.3 Å, the calculation gave 3.05 eV for the vacancy, against fcc Al (space group Fm-3m). The vacancy is set against the supercell relaxed without it, which lies 0.51 eV under the undistorted crystal. The cell's net moment changed by 0.19 μB. A lone vacancy's energy in this crystal may be very different, so nothing here counts as a value. A learned potential (PET-OMat) gave DFT its first guess."]}, "run_times": {"this_property": ["The learned potential PET-OMat, relaxations of a supercell with a vacancy (89 atoms, 1 defect position): 59 s on 16 vCPUs (AMD EPYC).", "r²SCAN relaxation in a fixed cell, 2 runs (3×3×3 k-mesh, spin-polarised): 8.3 min (89 atoms, 6 steps) and 23 min (90 atoms, 9 steps) on 16 vCPUs (AMD EPYC).", "r²SCAN single point, 5 runs (spin-polarised): from 16 s (10 atoms, 243 k-points) to 19 min (90 atoms, 180 k-points) on 16 vCPUs (AMD EPYC), summing to 42 min.", "Together these used 20 vCPU-hours.", "Its runs, timed or not, include those on the perfect crystal, but not any shared ones behind its element's energy."]}}